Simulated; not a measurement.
{"formula": "MnTe", "space_group": "Fm-3m", "property": "surface energy and band edges", "of": {"face": "(3 1 1)", "termination": "half a plane of Mn, with Te at 0.87 Å beneath it as cut"}, "method": {"name": "r²SCAN+rVV10 on a slab, with HSE06 for the band edges that are marked so", "program": "dft"}, "notes": ["Those differ slightly, which adds to the error of any difference between the runs, and can by itself fail a check.", "The cut leaves half of one plane on each side, and a face that ends in a whole plane can have very different values.", "The cut breaks 18.0 Mn–Te (2.90 Å) bonds per nm², for the two new faces together.", "The slab is bare and stoichiometric. A learned potential (PET-OMat) chose its cut and starting positions, from which r²SCAN+rVV10 relaxed it, with its middle held.", "The values leave out spin–orbit coupling.", "The remaining notes are on the crystal's structure and ground state.", "A real form can lie above another if it is made at high pressure or temperature. DFT can also misrank two forms, as r²SCAN puts rutile above anatase, and hcp Co above bcc.", "Without a U, the gap in r²SCAN+rVV10 of a compound with moments on an open d shell can be several times too narrow.", "With spin–orbit coupling a gap in r²SCAN+rVV10 is usually too narrow, so it needn't be nearer the real one than the gap without.", "r²SCAN+rVV10 can choose the wrong magnetic order, or give one to a crystal that really has none."], "caution": "Some of these results are doubtful; see the notes after them.", "structure": {"cell": {"a": 5.793}, "sites": [["Mn", "4a", 0, 0, 0], ["Te", "4b", 0.5, 0.5, 0.5]], "relaxed_in": "r²SCAN+rVV10", "starting_structure": "a calculated one from the Materials Project", "slab": {"atoms": 48, "thickness_A": 20.9, "surface_cell": {"a": 4.09, "b": 13.61, "gamma": 90.0}}}, "values": {"surface_energy_J_per_m2": null, "ionisation_energy_eV": null, "electron_affinity_eV": null}, "ground_state": {"method": "r²SCAN+rVV10", "program": "dft", "energy_above_hull_meV_per_atom": 57, "magnetic_order": "antiferromagnetic"}, "notes_on_the_results": {"notes": ["The slab, or the cell that it's set against, may not have kept the crystal's state of spins and orbitals, since the slab has under a quarter of that cell's gap. So its figures are unreliable, and none is given as a value.", "The remaining notes are on the crystal's structure and ground state.", "The crystal lies 57 meV per atom above another structure of this formula, one from our own calculations in space group P4/nmm.", "Another structure of this formula, a measured one (COD 1537607) in space group P6_3/mmc, lies 45 meV per atom below the crystal."], "on_the_method": {"known_error": "None applies, since it gives no value."}}, "run_times": {"this_property": ["The learned potential PET-OMat, first guess at the structure, which DFT may not use (4 atoms): 9 s on 4 vCPUs (AMD EPYC).", "The learned potential PET-OMat, screening and relaxations of candidate slabs, 3 runs (at most 96 atoms): from 21 s (1 face) to 62 s (7 faces) on 16 vCPUs, summing to 1.8 min.", "r²SCAN+rVV10 relaxation in a fixed cell, 7 runs (spin-polarised, cell with vacuum): from 26 s (16 atoms, 24 k-points, 7 steps) to 2.4 min (32 atoms, 12 k-points, 7 steps) on 16 vCPUs, summing to 8.5 min.", "r²SCAN+rVV10 single point, 12 runs (spin-polarised): from 11 s (8 atoms, 168 k-points) to 4.3 min (48 atoms, 56 k-points, cell with vacuum) on 16 vCPUs (Intel Xeon), summing to 16 min.", "r²SCAN+rVV10 single point, 4 runs (spin-polarised): from 12 s (4 atoms, 336 k-points) to 47 s (16 atoms, 12 k-points, cell with vacuum) on 4 vCPUs (Intel Xeon), summing to 1.9 min.", "r²SCAN+rVV10 single point with band energies, 2 runs (28 k-points, bands at 26 k-points, spin-polarised, cell with vacuum): 70 s (24 atoms) and 76 s (28 atoms) on 16 vCPUs (Intel Xeon).", "r²SCAN+rVV10 single point with band energies, 2 runs (4 atoms, bands at 1 k-point, spin-polarised): 6 s (64 k-points) and 7 s (196 k-points) on 4 vCPUs (Intel Xeon).", "HSE06 single point with band energies (4 atoms, 64 k-points, bands at 6 k-points, spin-polarised): 17 s on 16 vCPUs (AMD EPYC).", "PBEsol+U single point, 2 runs (4 atoms, 36 k-points, spin-polarised): 4 to 5 s each on 4 vCPUs (AMD EPYC).", "PBEsol+U search for the lowest filling of the orbitals (4 atoms, 36 k-points, spin-polarised, light settings): 3 s on 4 vCPUs (AMD EPYC).", "HSE06 single point with band energies (4 atoms, 64 k-points, bands at 6 k-points, spin-polarised): 55 s on 16 vCPUs (AMD EPYC).", "HSE06 single point, 3 runs (spin-polarised, cell with vacuum): from 2.1 min (16 atoms, 12 k-points) to 9.8 min (32 atoms, 10 k-points) on 16 vCPUs (Intel Xeon), summing to 14 min.", "Together these used 12 vCPU-hours.", "These runs were for 4 cuts of its faces together."]}}